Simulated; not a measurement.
{"formula": "SrScS2F", "space_group": "P4/mmm", "property": "relaxed structure and formation energy", "method": {"name": "r²SCAN", "program": "dft", "known_error": "On compounds other than oxides and halides in our tests, it missed measured formation enthalpies by 0.06 eV per atom and volumes by 1.6% on average. Its competing phases and elements may have used any of our builds. Put on one zero, their energies agreed within 0.13 meV per atom in nine of ten, but about one magnetic run in fifty ended in another state."}, "notes": ["A learned potential took the relaxation's first steps, and DFT finished it. No distortion of lower symmetry was looked for, except any that an order of spins or orbitals brings, so the crystal may be unstable against one.", "The hull is built from a list of measured and predicted phases of these elements, in the same method. Most of those were relaxed by a learned potential and then loosely by DFT, which in a few left the potential's cell as it was.", "In our tests the cohesive energies of 22 transition metals missed by 0.4 eV per atom on average, and a compound carries its elements' errors in proportion.", "Our list of phases has no other structure of this formula, so none was compared.", "The gap in r²SCAN is typically 20 to 30% too narrow, by our tests."], "structure": {"cell": {"a": 5.049, "c": 4.056}, "sites": [["Sr", "1a", 0, 0, 0], ["Sc", "1d", 0.5, 0.5, 0.5], ["S", "2e", 0, 0.5, 0.5], ["F", "1c", 0.5, 0.5, 0]], "relaxed_in": "r²SCAN", "before_relaxation": {"source": "a calculated one from the Alexandria database", "space_group": "P4/mmm", "cell": {"a": 5.065, "c": 4.095}, "sites": [["Sr", "1a", 0, 0, 0], ["Sc", "1d", 0.5, 0.5, 0.5], ["S", "2e", 0, 0.5, 0.5], ["F", "1c", 0.5, 0.5, 0]]}}, "values": {"formation_energy_eV_per_atom": -2.83, "energy_above_hull_meV_per_atom": 60, "cohesive_energy_eV_per_atom": 5.35, "band_gap_eV": 1.58, "gap_is_direct": false, "least_direct_gap_eV": 2.07, "density_g_per_cm3": 3.46, "volume_Å3_per_atom": 20.68, "magnetic_order": "none", "dimensions_of_bonding": 3, "is_polar": false, "nearest_neighbours_Å": {"Sc–F": 2.03, "Sc–S": 2.52, "Sr–S": 3.24}, "neighbours": {"Sr": "8 S at 3.24 Å [SrS₈ cube]", "Sc": "2 F at 2.03 Å (180° apart) and 4 S at 2.52 Å [ScF₂S₄ octahedron]", "S": "2 Sc at 2.52 Å (180° apart) and 4 Sr at 3.24 Å", "F": "2 Sc at 2.03 Å (180° apart)"}, "shortest_distances_of_other_pairs_Å": {"Sr–F": 3.57}, "lowest_mixture_of_other_formulas": [{"formula": "SrSc2S4", "space_group": "Pnma", "share_of_atoms": 0.7, "formation_energy_eV_per_atom": -2.312, "structure_is_from": "the Materials Project"}, {"formula": "SrF2", "space_group": "Fm-3m", "share_of_atoms": 0.3, "formation_energy_eV_per_atom": -4.24, "structure_is_from": "the Materials Project"}], "energy_above_that_mixture_meV_per_atom": 60}, "notes_on_the_results": {"notes": ["Through its 8 S, Sr shares faces with 2 Sr, edges with 4 Sr and 8 Sc, and corners with 8 Sr. Through its 4 S and 2 F, Sc shares edges with 8 Sr, and corners with 6 Sc (Sc–F/S–Sc 180°).", "The formation energy is relative to fcc Sr (ferromagnetic in r²SCAN, unlike the real metal; the moments lower that metal by about 8 meV per Sr atom), hcp Sc (ferromagnetic in r²SCAN, unlike the real metal; the moments lower that metal by about 40 meV per Sc atom), orthorhombic S₈ and F₂ molecules.", "No moments survive from a start with parallel spins.", "The band gap is indirect, from A to Γ. The least direct gap lies at Γ."]}, "run_times": {"relaxation_and_ground_state": ["The learned potential PET-MAD, first guess at the structure, which DFT may not use (5 atoms): 17 s on 4 vCPUs (AMD EPYC).", "r²SCAN single point, 2 runs (5 atoms): 6 s (360 k-points) and 7 s (96 k-points, spin-polarised) on 4 vCPUs (AMD EPYC).", "r²SCAN relaxation (5 atoms, 96 k-points, 4 steps): 7 s on 4 vCPUs (AMD EPYC).", "r²SCAN single point with band energies, 2 runs (5 atoms, 96 k-points): 6 s (bands at 12 k-points) and 7 s (bands at 74 k-points) on 4 vCPUs (AMD EPYC).", "Together these used 3.3 vCPU-minutes."]}}